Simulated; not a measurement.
{"formula": "In2AlSb3", "space_group": "I-4m2", "property": "point defect", "of": {"defect": "Mn on In's site"}, "method": {"name": "r²SCAN+rVV10 supercell at one k-point, searched from several starting structures in PBEsol, corrected for its size, and set against HSE06's band edges", "program": "VASP 6.6.1, with our DFT code for the band edges and the permittivity, and pydefect 0.10.1 for the correction", "known_error": "Twenty-nine levels of Ti to Cu, nearly all in tetrahedral semiconductors, were 0.2 eV from measured ones on average, but both in gaps of over 3.5 eV were 0.8 too high; formation energies were 0.5 eV off for Schottky and Frenkel pairs, nearly all in halides, and a like calculation of neutral oxygen vacancies was 0.8 eV off."}, "notes": ["Charges from +4 to −4 were calculated, in a supercell of 54 atoms whose images lie 13.6 Å apart. There, at one mean-value k-point, away from Γ, VASP relaxed 49 defect structures with PBEsol, and then, with r²SCAN+rVV10, the best at each charge that the defect held. A relaxation stops, often at its first step in the second functional, once it is predicted to gain under 4 meV more in the first or 8 meV in the second, and that gain is counted. One that runs out of steps may have up to 50 meV left. The size correction (after Kumagai and Oba) uses a static permittivity of 14.4 to 14.7 by axis.", "Where Mn has a partly filled d or f shell, its levels are less sure, since r²SCAN misplaces such a shell.", "Only the nearest neighbours are listed, so longer bonds may be left out.", "The remaining notes are on the crystal's structure and ground state.", "Without spin–orbit coupling, a narrow gap in r²SCAN+rVV10 of a compound of Sb, Te, Hg or Tl can be too wide as well as too narrow.", "With spin–orbit coupling a gap in r²SCAN+rVV10 is usually too narrow, so it needn't be nearer the real one than the gap without."], "caution": "Some of these results are doubtful; see the notes after them.", "values": {"host_band_gap_eV": 0.94, "stable_charges": [0, -1], "transition_levels": [{"charges": "0/-1", "above_valence_band_eV": 0.12, "below_conduction_band_eV": 0.82}], "formation_energy_with_fermi_level_at_valence_band_top_eV": {"0": 0.98, "-1": 1.1, "-2": 2.89}, "formation_energy_with_fermi_level_in_mid_gap_eV": 0.63, "growth_for_these_energies": {"favours_the_defect": "most", "chemical_potentials_from_elements_at_0_K_eV": {"Mn": -0.33, "In": -0.25}, "in_equilibrium_with": ["the phases into which the crystal would decompose, in its place", "solid InAlSb₂ from Alexandria", "solid MnSb from the Materials Project"]}, "unpaired_electrons": {"0": 4, "-1": 5}}, "structure": {"cell": {"a": 4.519, "c": 19.214}, "sites": [["In", "4e", 0, 0, 0.3365], ["Al", "2a", 0, 0, 0], ["Sb", "2c", 0, 0.5, 0.25], ["Sb", "4f", 0, 0.5, 0.5762]], "relaxed_in": "r²SCAN+rVV10", "starting_structure": "a calculated one, made by putting other elements into a structure from the Materials Project or the Crystallography Open Database and relaxing it with the learned potential PET-OMat"}, "ground_state": {"method": "r²SCAN+rVV10", "program": "our DFT code", "energy_above_hull_meV_per_atom": 8, "magnetic_order": "none"}, "notes_on_the_results": {"notes": ["Aligned by the mean electrostatic potential, HSE06's valence-band top lies 0.15 eV below r²SCAN+rVV10's, and its conduction-band bottom 0.10 eV above r²SCAN+rVV10's, whose gap is 0.69 eV with the supercell's settings. These values leave out spin–orbit coupling, which narrows the ground state's gap by 0.21 eV. Unless it is said below, a deep level stays put while those edges move, so its depth changes by that edge's shift.", "At a charge of 0 the hole has a wide orbital made of the band's own states, so that hole's energy is counted from the valence-band top, and moves with it from r²SCAN to HSE06.", "At a charge of 0, with four unpaired electrons and 89% of the atoms' spin on one Mn, it has 4 Sb at 2.68 to 2.71 Å, where In had 4 Sb at 2.81 Å. At a charge of −1, with five unpaired electrons and 95% of the atoms' spin on one Mn, it has 4 Sb at 2.70 Å, where In had 4 Sb at 2.81 Å.", "These energies put the crystal 8 meV per atom above its competing phases of other formulas, which is within the functional's error, so it is taken as level with them, which narrows the chemical potentials' range or fixes them.", "With the Fermi level at the valence-band top, the formation energy is 1.99 eV at a charge of +2, 1.33 eV at +1 and 5.04 eV at −3. By these runs those charges are never stable, and in a larger cell the defect may not keep them.", "Elemental Mn is taken as antiferromagnetic, body-centred cubic δ-Mn. That came out below α-Mn, the real form at room temperature, in the collinear magnetic orders that we calculated."]}, "run_times": {"this_property": ["Our DFT code, r²SCAN single point, 2 runs (6 atoms): 7 s (75 k-points) and 12 s (243 k-points) on 4 vCPUs (AMD EPYC).", "Our DFT code, r²SCAN single point with band energies, 3 runs (6 atoms, 147 k-points): from 7 s (bands at 4 k-points) to 18 s (bands at 65 k-points) on 4 vCPUs (AMD EPYC), summing to 33 s.", "Our DFT code, HSE06 single point (6 atoms, 72 k-points): 26 s on 16 vCPUs (AMD EPYC).", "Our DFT code, r²SCAN DFPT Γ-point phonons, permittivity and Born charges with their ground state (6 atoms, 243 k-points, further k-points of its own for the field's response): 49 s on 16 vCPUs (AMD EPYC).", "pydefect, finite-size charge corrections, 48 runs: 2 to 3 s each on 4 vCPUs, summing to 1.8 min.", "Its runs, timed or not, include those on the perfect crystal, and any on an element, but not those behind its hull of competing phases."]}}